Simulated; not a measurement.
{"property": "adsorption energy", "adsorbate": "AcOH", "adsorbate_name": "acetic acid", "adsorbate_formula": "C2H4O2", "surface": "bare NiSi(010), in the setting Pnma, whose b is the shortest axis", "series": ["Adsorption of the carboxylic acids, RCOOH, on bare NiSi(010), in the setting Pnma, whose b is the shortest axis, changing the group R", "Adsorption of AcOH on bare silicides and aluminides, changing the compound"], "definition": "The energy of the slab with one adsorbate, less those of the relaxed clean slab and the free adsorbate, so that a negative one means binding. It has no zero-point, thermal or spin–orbit term.", "method": "Plane-wave PAW DFT, with a dipole correction and Gaussian smearing of 0.2 eV, extrapolated to none. r²SCAN+rVV10 relaxed the slabs at a cutoff of 570 eV with a shifted 2×2 mesh, and their energies are single points with a shifted 3×3 mesh. rev-vdW-DF2 and vdW-DF2 each relaxed the lowest structure and its references again, with no search of its own (so a looser form may be lower in it) and with the slab scaled to its own lattice, at 510 eV (570 for vdW-DF2). The free adsorbate is in a box, at Γ with 0.01 eV of smearing. The DFT code's cutoffs are the middle of a smooth edge, and its single points have its search for lower electronic states. The slab's runs have no spin.", "slab": "The slab was cut from the bulk crystal, with 5 atomic layers. The lowest 2 are held at the bulk's places. Its cell has 40 Ni and 40 Si, and one adsorbate on one side, which is 0.89 per nm².", "search": "The learned potential PET-MAD with D3 and another learned potential proposed poses from 240 starts and 48 further moves. DFT took a few steps in 13 trials, and went on to relax 6. The search was for the whole molecule, and didn't look for its reactions, whose products may lie much lower. Starts were put in contact, so a barrier may lie between the gas and a structure here.", "known_errors": "This sort of face wasn't checked against measurements. On others r²SCAN+rVV10 mostly bound small adsorbates too strongly, with mean errors of 23% for atoms, radicals and CO on bare metals, 31% for other molecules there and 41% on bare conducting compounds. Against the RPA on its own structures, on Cu, Ru, Mo and TiN, r²SCAN+rVV10 bound molecules more strongly by 0.42 eV on average (44%, in 38 cases), and atoms and radicals by 0.45 eV (12%, in 17). rev-vdW-DF2 did so by 21% and 13%. In 70 random cases, two searches that were at least as thorough as this one differed by over 0.05 eV in five (by up to 1.2 eV, or about 50%), and in a sixth only one of them found a minimum with the molecule whole. So a lower structure is missed in a few per cent or more. In 25 cases, 1.3 to 2 times the area moved the energy by 0.02 eV on average (1%), and 0.19 at most. On ten metallic faces two more held layers moved CO's and O's energies by 0.06 eV on average (2%), and by 0.13 at most.", "notes": ["This five-layer slab takes a (1×2) distortion of up to 0.5 Å, which is calculated and not a measured one, and an adsorbate can change it.", "The energies here count from a higher, metastable form."], "adsorption_energy_eV": {"r²SCAN+rVV10": -1.95, "rev-vdW-DF2": -1.63, "vdW-DF2": -1.06}, "agreement": "The 3 functionals agree on the sign. They span 0.89 eV, or 46% of r²SCAN+rVV10's value.", "lower_product_from_another_start": {"about": "So in r²SCAN+rVV10 the whole adsorbate is at best metastable. The barrier to this wasn't calculated and may be high, and other products may lie lower.", "binding": "It is split into C2H3O (bonded to the surface's Ni and Si) and OH (bonded to the surface's Si). Within the adsorbate 1 C–O bond opened.", "energy_from_the_same_zero_eV": {"r²SCAN+rVV10": -2.81, "rev-vdW-DF2": -2.49, "vdW-DF2": -2.12}}, "log10_of_the_desorption_rate_per_s": {"about": "Only an estimate, which takes the binding energy for the barrier. Its prefactor of 1e16 per second is assumed, and could be off by two or three powers of ten. Each 0.1 eV of error in the energy is about another, and r²SCAN+rVV10 mostly binds too strongly, so the true rate is probably higher, and may lie outside the range. A reaction may come first.", "150 °C": {"r²SCAN+rVV10": -7, "range_over_the_functionals": [-7, 3]}, "300 °C": {"r²SCAN+rVV10": -1, "range_over_the_functionals": [-1, 7]}}, "in_r²SCAN+rVV10": {"geometry": {"about": "A bond here is a distance within 0.4 Å of the sum of two covalent radii, or 0.3 Å with H.", "binding": "1 of its O is bonded to 1 Si of the surface; 1 of its C is bonded to 1 Si of the surface; 1 of its O is bonded to 1 Ni of the surface.", "bonds_to_the_surface": {"adsorbate O (which had bonds to 1 C) to surface Si": {"ang": [1.68], "bond_index_ICOBI": [0.71]}, "adsorbate C (which had bonds to 1 C and 2 O) to surface Si": {"ang": [1.99], "bond_index_ICOBI": [0.74]}, "adsorbate O (which had bonds to 1 C and 1 H) to surface Ni": {"ang": [2.07], "bond_index_ICOBI": [0.17]}}, "height_of_its_lowest_O_over_the_outermost_Ni_and_Si_ang": 1.55, "its_most_changed_bonds_free_and_adsorbed_ang": {"C–O": [[1.203, 1.396], [1.356, 1.486]], "C–H": [[1.085, 1.092], [1.09, 1.093], [1.091, 1.09]], "C–C": [[1.496, 1.502]]}, "largest_move_in_the_slab_but_for_H_ang": {"Si": 0.24}, "shortest_distance_to_its_periodic_images_ang": 7.09}, "parts_of_the_energy_eV": {"straining_the_slab": 0.29, "straining_the_adsorbate": 3.2, "joining_the_two_in_those_shapes": -5.44}, "rVV10's_term_within_the_whole_eV": -0.35, "bader_charges_e": {"net_on_the_adsorbate's_atoms": -1.43, "at_its_closest_bonds_before_and_after": {"adsorbate O (which had bonds to 1 C)": [-1.23, -1.42], "adsorbate C (which had bonds to 1 C and 2 O)": [1.64, 0.39], "surface Si": [0.28, 1.03], "adsorbate O (which had bonds to 1 C and 1 H)": [-1.15, -1.09]}}, "dipole_of_the_free_adsorbate_debye": 1.77, "work_function_clean_and_covered_eV": [4.81, 4.5], "d_band_centre_of_the_clean_site_from_the_fermi_level_eV": {"Ni": -1.97}, "other_relaxed_structures": [{"binding": "1 of its O is bonded to 1 Si of the surface; 1 of its C is bonded to 1 Si of the surface; 1 of its O is bonded to 1 Ni of the surface. Within the slab 2 Ni–Si bonds opened.", "closest_bonds": ["adsorbate O (which had bonds to 1 C) to surface Si, 1.69 Å", "adsorbate C (which had bonds to 1 C and 2 O) to surface Si, 2.00 Å"], "energy_from_the_same_zero_eV": -1.94}, {"binding": "1 of its O is bonded to 1 Si of the surface; 1 of its C is bonded to 1 Si of the surface.", "closest_bonds": ["adsorbate O (which had bonds to 1 C) to surface Si, 1.66 Å", "adsorbate C (which had bonds to 1 C and 2 O) to surface Si, 2.01 Å"], "energy_from_the_same_zero_eV": -1.68}], "structure": {"about": "In Å, from the slab's nearest atom, with z along the outward normal.", "cell_ang": [[10.179, 0.0, 0.0], [0.0, 11.095, 0.0], [0.0, 0.0, 28.0]], "adsorbate": ["C 2.32 1.50 2.84", "C 1.49 1.73 1.61", "O 0.61 0.66 1.42", "O 0.65 2.94 1.80", "H 2.93 2.38 3.04", "H 2.97 0.64 2.68", "H 1.67 1.30 3.70", "H -0.23 2.64 2.07"], "nearest_atoms_of_the_slab": ["Si 0.00 0.00 0.00", "Si 2.35 2.35 -0.07", "Ni 0.71 3.98 0.01", "Ni 0.87 1.47 -1.67", "Si -2.62 2.45 -0.09", "Ni 0.75 -2.27 -0.22", "Ni -1.78 4.60 -0.20", "Si 1.74 -0.73 -1.60", "Si 5.00 -0.09 -0.12", "Ni -1.74 -1.46 -0.15", "Ni 3.28 -1.49 -0.16", "Si -0.70 3.11 -1.57", "Ni 3.28 4.49 -0.24", "Ni -1.64 0.90 -1.48", "Ni 3.39 0.85 -1.55", "Si -0.05 6.18 -0.11"]}}, "as_the_other_functionals_relaxed_it": {"rev-vdW-DF2": {"lattice_longer_by_percent": 0.9, "bond_from_its_O_to_Si_ang": 1.7, "clean_slab's_largest_move_from_r²SCAN+rVV10's_scaled_one_ang": 0.5}, "vdW-DF2": {"lattice_longer_by_percent": 4.0, "bond_from_its_O_to_Si_ang": 1.71, "clean_slab's_largest_move_from_r²SCAN+rVV10's_scaled_one_ang": 0.5}}, "orbital_levels_from_the_vacuum_eV": {"about": "An empty level within 1.2 eV of the vacuum is left out.", "r²SCAN+rVV10": {"free_adsorbate": {"highest_filled": -6.82}}}, "runs_below": "They are those on the slab with its adsorbate, and any that ran out of memory. The references' had like inputs, and are left out with their warnings. The first steps were stopped after six on purpose, which the DFT code can call a failure.", "run_times": ["relaxations with a learned potential, and not DFT (88 atoms): 14 s on one shared H100.", "search for poses with the learned potential PET-MAD-S 1.6.0 and D3 (88 atoms): 892 s on 16 vCPUs (AMD EPYC).", "r²SCAN+rVV10 first steps from several poses in the DFT code, 4 runs (88 atoms): 496 to 944 s each on 8 vCPUs (AMD EPYC, Intel Xeon).", "r²SCAN+rVV10 relaxation, 4 runs (88 atoms): 174 to 734 s each on 8 vCPUs (AMD EPYC).", "run in the DFT code that needed more memory, 2 runs: 439 to 522 s each on 8 vCPUs (AMD EPYC).", "r²SCAN+rVV10 single point, 2 runs (88 atoms): 287 to 400 s each on 16 vCPUs (AMD EPYC).", "r²SCAN+rVV10 single point, 3 runs (88 atoms): 350 to 404 s each on 8 vCPUs (AMD EPYC).", "rev-vdW-DF2 relaxation, 2 runs (88 atoms): 278 to 304 s each on 8 vCPUs (AMD EPYC).", "rev-vdW-DF2 single point, 2 runs (88 atoms): 122 to 126 s each on 8 vCPUs (AMD EPYC).", "vdW-DF2 relaxation, 2 runs (88 atoms): 351 to 371 s each on 8 vCPUs (AMD EPYC).", "vdW-DF2 single point, 2 runs (88 atoms): 131 to 143 s each on 8 vCPUs (AMD EPYC)."]}